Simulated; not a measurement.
{"formula": "HoCo2Ge2", "space_group": "I4/mmm", "property": "magnetic ground state among collinear orders", "method": {"name": "r²SCAN", "program": "our DFT code", "known_error": "On metals of V to Ni other than oxides and halides in our tests, it told rightly whether a magnet has a net moment or is an antiferromagnet in 82 of 96, made strong magnets' net moments 14% too large on average, and gave moments to 13 of 22 that have no magnetic order. Its competing phases and elements may have used one too. Put on one zero, their energies agreed within 0.13 meV per atom in nine of ten, but about one magnetic run in fifty ended in another state."}, "notes": ["The moments are spins alone, and a site's is that within a sphere whose radius is about 0.4 of its atom's shortest bond.", "Ho is calculated as trivalent, with its 4f electrons held in the core, so their moment and levels are left out. Its PAW file is pslibrary's, regenerated with an added f projector that was set by agreement with VASP.", "r²SCAN can give a metal moments that are too large, or that the real one lacks, and can choose the wrong order."], "caution": "Some of these results are doubtful; see the notes after them.", "structure": {"cell": {"a": 3.984, "c": 9.814}, "sites": [["Ho", "2a", 0, 0, 0], ["Co", "4d", 0, 0.5, 0.25], ["Ge", "4e", 0, 0, 0.3703]], "relaxed_in": "r²SCAN", "starting_structure": "a calculated one from the Materials Project"}, "values": {"magnetic_order_without_4f_moments": "antiferromagnetic", "kind_of_order_is_decided_in_this_method": true, "net_moment_without_4f_moments_μB_per_formula_unit": 0.0, "site_moments_without_4f_moments_μB": {"Co": [0.88, -0.88]}, "list_of_orders": [{"order": "the ground state's order (spins opposed in half of the Co–Co pairs at 2.82 Å and all at 4.91 Å)", "energy_meV_per_magnetic_atom": -26}, {"order": "spins opposed in half of the Co–Co pairs at 2.82 Å and none at 4.91 Å", "energy_meV_per_magnetic_atom": -19.2}, {"order": "spins opposed in all of the Co–Co pairs at 2.82 Å and none at 4.91 Å", "energy_meV_per_magnetic_atom": -4.4}, {"order": "spins opposed in none of the Co–Co pairs at 2.82 Å and all at 4.91 Å (0.4 μB on Co)", "energy_meV_per_magnetic_atom": -0.5}, {"order": "parallel spins (0.6 μB on Co)", "energy_meV_per_magnetic_atom": 0}]}, "measured": ["The measured magnetic order of its Ho atoms is antiferromagnetic, with ferromagnetic planes coupled antiferromagnetically, by neutron scattering, on a polycrystal, at low temperature (quoted by Kong et al., arXiv:1311.3321, 2013). The calculation holds the 4f electrons of Ho in the core, and so leaves out their moments.", "A real order can be non-collinear, or repeat over a longer distance than any of the few arrangements that are calculated."], "ground_state": {"method": "r²SCAN", "program": "our DFT code", "energy_above_hull_meV_per_atom": 0}, "notes_on_the_results": {"notes": ["By their coarse meshes of k-points, the list's energies can be several meV off.", "Spins are opposed in half of the Co–Co pairs at 2.82 Å and in all at 3.98 Å.", "This is the lowest state found from 16 collinear starts. The list's distances and energies, per Co, are from rougher runs with fewer k-points, on one structure close to the final one. With the two compared states relaxed and with the full k-points, this state lies 24 meV per Co below the state without moments. The list leaves out further states, from +7.2 up.", "In its magnetic order, a distortion strains the crystal by up to 1.1%, which is averaged out in the structure that is given."]}}